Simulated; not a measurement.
{"formula": "MnTe2", "space_group": "Pa-3", "property": "surface energy and work function", "of": {"face": "(1 1 0)", "termination": "Te, with Mn2Te2 at 1.30 Å beneath it as cut"}, "method": {"name": "r²SCAN+rVV10 on a slab", "program": "dft"}, "notes": ["The cut isn't flat, but goes round some atoms.", "The cut breaks 8.9 Mn–Te (2.86 to 2.89 Å) and 3.0 Te–Te (2.78 Å) bonds per nm², for the two new faces together.", "The slab is bare and stoichiometric. A learned potential (PET-OMat) chose its cut and starting positions, from which r²SCAN+rVV10 relaxed it.", "The values leave out spin–orbit coupling.", "The remaining notes are on the crystal's structure and ground state.", "r²SCAN+rVV10 can give a metal moments that are too large, or that the real one lacks, and can choose the wrong order.", "r²SCAN's large moments on Mn made several metals' volumes over 5% too large in our tests."], "caution": "Some of these results are doubtful; see the notes after them.", "values": {"surface_energy_J_per_m2": null, "work_function_eV": null}, "structure": {"cell": {"a": 6.898}, "sites": [["Mn", "4a", 0, 0, 0], ["Te", "8c", 0.3837, 0.3837, 0.3837]], "relaxed_in": "r²SCAN+rVV10", "starting_structure": "a measured one from the Crystallography Open Database", "slab": {"atoms": 36, "thickness_A": 14.6, "surface_cell": {"a": 6.9, "b": 9.75, "gamma": 90.0}}}, "ground_state": {"method": "r²SCAN+rVV10", "program": "dft", "energy_above_hull_meV_per_atom": 0, "magnetic_order": "antiferromagnetic"}, "notes_on_the_results": {"notes": ["More than 3.5 Å below the face, neighbouring atoms move 0.5 Å against each other as the slab relaxes, so it may no longer be a piece of this crystal. So its figures are unreliable, and none is given as a value.", "The remaining notes are on the crystal's structure and ground state.", "In its magnetic order, a distortion strains the crystal by up to 0.3%, which is averaged out in the structure that is given.", "The ground state's bands, in r²SCAN+rVV10, touch or overlap only slightly, and that functional can close a real gap."], "on_the_method": {"known_error": "None applies, since it gives no value."}}, "run_times": {"this_property": ["The learned potential PET-OMat, first guess at the structure, which DFT may not use (12 atoms): 10 s on 4 vCPUs (AMD EPYC).", "The learned potential PET-OMat, screening and relaxations of candidate slabs, 3 runs (at most 96 atoms): from 46 s (1 face) to 3.2 min (8 faces) on 16 vCPUs, summing to 5.1 min.", "r²SCAN+rVV10 relaxation in a fixed cell, 5 runs (spin-polarised, cell with vacuum): from 1.9 min (24 atoms, 36 k-points, 5 steps) to 7.9 min (36 atoms, 24 k-points, 11 steps) on 16 vCPUs (AMD EPYC), summing to 27 min.", "r²SCAN+rVV10 single point, 8 runs (spin-polarised): from 59 s (12 atoms, 640 k-points) to 3.4 min (48 atoms, 32 k-points, cell with vacuum) on 16 vCPUs (AMD EPYC), summing to 16 min.", "r²SCAN+rVV10 single point with band energies (24 atoms, 64 k-points, bands at 16 k-points, spin-polarised, cell with vacuum): 1.9 min on 16 vCPUs (AMD EPYC).", "Together these used 14 vCPU-hours.", "These runs were for 5 cuts of its faces together."]}}